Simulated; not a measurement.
{"formula": "Sn5TeSe5", "space_group": "C2/m", "property": "Mössbauer parameters", "of": {"nucleus": "119Sn"}, "method": {"name": "r²SCAN+rVV10", "program": "dft", "known_error": "In our tests its isomer shifts missed 27 measured ones by 0.12 mm/s on average, and its splittings were typically a quarter off, and too large for tin(II)."}, "notes": ["The parameters are for atoms at rest. Velocities are for the γ ray of 23.87 keV. The splitting has the sign of eQVzz, for the excited level's tabulated quadrupole moment Q of −132 mb (Stone, IAEA, INDC(NDS)-0833, 2021). A site's number counts its element's sites in the structure's order.", "The isomer shift is against CaSnO₃ or SnO₂, from the density at the nucleus by a straight line that is fitted to the measured shifts of 27 sites. How well it ranks similar crystals hasn't been tested.", "Spin–orbit coupling is left out, which can move the gradients at and beside Sn and Te. In our tests it moved some heavy elements' by next to nothing, and Bi's in Bi₂Se₃ by over half."], "values": {"sites": {"Sn1": {"isomer_shift_mm_per_s": 3.07, "quadrupole_splitting_mm_per_s": 0.53, "Vzz_1e21_V_per_m2": -6.05, "asymmetry": 0.55, "Vzz_axis": "along b (towards a neighbouring Te)"}, "Sn2": {"isomer_shift_mm_per_s": 3.02, "quadrupole_splitting_mm_per_s": -0.58, "Vzz_1e21_V_per_m2": 6.6, "asymmetry": 0.58, "Vzz_axis": "along b (towards a neighbouring Se)"}, "Sn3": {"isomer_shift_mm_per_s": 3.42, "quadrupole_splitting_mm_per_s": -0.37, "Vzz_1e21_V_per_m2": 4.42, "asymmetry": 0.18, "Vzz_axis": "along b (towards a neighbouring Se)"}}, "mean_isomer_shift_mm_per_s": 3.19}, "structure": {"cell": {"a": 13.001, "b": 5.921, "c": 8.464, "beta": 108.31}, "sites": [["Sn", "2a", 0, 0, 0], ["Sn", "4i", 0.3269, 0, 0.1787], ["Sn", "4i", 0.334, 0, 0.6486], ["Te", "2b", 0, 0.5, 0], ["Se", "2d", 0, 0.5, 0.5], ["Se", "4i", 0.1635, 0, 0.327], ["Se", "4i", 0.1727, 0, 0.8483]], "relaxed_in": "r²SCAN+rVV10", "starting_structure": "a calculated one from the Alexandria database"}, "ground_state": {"method": "r²SCAN+rVV10", "program": "dft", "energy_above_hull_meV_per_atom": 82, "magnetic_order": "none"}, "notes_on_the_results": {"notes": ["By Löwdin's projections, Sn1's valence shell holds 1.72 s and 1.97 p electrons, of which the p orbital along the axis of Vzz holds 0.70 electrons, and the two across it 0.63 each on average; Sn2's valence shell holds 1.72 s and 1.89 p electrons, of which the p orbital along the axis of Vzz holds 0.60 electrons, and the two across it 0.64 each on average; Sn3's valence shell holds 1.81 s and 1.83 p electrons, of which the p orbital along the axis of Vzz holds 0.58 electrons, and the two across it 0.62 each on average. These counts move charge from anions to cations, so they compare only between sites with like neighbours, and to about 0.03 electron. In our tests an imbalance of under 0.2 electron followed the gradient poorly. In a few test crystals an s electron was worth about +3.6 mm/s of shift, and a p electron −0.4."]}, "run_times": {"this_property": ["r²SCAN+rVV10 single point with electric field gradients, 2 runs (11 atoms): 18 s (288 k-points) and 28 s (648 k-points) on 16 vCPUs (AMD EPYC).", "r²SCAN+rVV10 single point (11 atoms, 288 k-points): 27 s on 16 vCPUs (AMD EPYC).", "Together these used 19 vCPU-minutes."]}}